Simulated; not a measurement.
{"material": "amorphous Hf₀.₉Sm₀.₁O₁.₉₅ on 4H-SiC", "family": "amorphous insulators on GaN and silicon carbide", "design": {"channel": "4H-SiC", "host": "Hf", "guest": "Sm", "share": 0.1, "nitrogen": 0}, "what": "band alignment of amorphous Hf₀.₉Sm₀.₁O₁.₉₅ on 4H-SiC(0001)", "method": "The line-up is the mean of 10 stacks in r²SCAN, and the insulator's edges are the median of 6 vibrating cells in dielectric-dependent PBE0. All were quenched with the learned potential PET-MAD. The channel's edges are HSE06's, with spin–orbit coupling. The code is our DFT code, but for the channel's lattice and spin–orbit shift and the permittivity, which are VASP's. The interfaces are abrupt, with no interlayer. A stack has a gap if r²SCAN gives it over 0.3 eV at its one k-point. The others are averaged in, and the barriers are unsound if they are the majority. The optical permittivity is from r²SCAN in VASP.", "check_against_measurements": {"summary": "Barriers for holes were compared with 18 photoemission values from three groups, mostly of simple oxides on GaN. A change of insulator within one group's values was 0.63 eV off, against 1.03 eV for predicting no change, but among the metal oxides alone it was hardly better than predicting no change. Barriers for electrons failed the same check (1.6 eV off, no better than no change), and oxynitrides, the interface's own dipole and the other properties are unchecked.", "properties": {"barrier for holes": {"bar": "missed, with an error in a change of 0.63 eV, where 0.5 was allowed and predicting no change gives 1.03", "least_change_taken_as_resolved": "0.65 eV"}}, "failed": {"barrier for electrons": "an error in a change of 1.63 eV, against a bar of 0.50 and 1.60 for predicting no change"}}, "known_limit": "Against 12 measured cases on GaN and SiC, ten of this method's conduction edges were within about 0.8 eV, as often high as low. MgO's was about 3 eV too low, and that of an oxide of Al and Ti 1.5 eV too high. So a change in the barrier for electrons between insulators was no better than predicting none. Where our DFT code holds a lanthanide's 4f shell in the core, it uses pslibrary's PAW files with an added f projector. That projector was set by agreement with VASP, so a repeat in VASP isn't wholly independent.", "caveats": ["The learned potential treated Sm as Y. DFT has Sm with its 4f shell in the core, so the edges leave out any 4f levels.", "By our own rule, a cell is partly crystallised if its cations' strongest Bragg peak is over half a perfect crystal's. Glassy ones have 0.15 to 0.4 of it, and some lie between.", "The hybrid's gaps of these glasses can miss those of real films by about 2 eV either way. Silica's is 9.9 eV against a measured 8.9 (Afanas'ev and Stesmans, 2000), and MgO's barriers on GaN are 2.3 eV for holes and 0.1 for electrons, against a measured 1.2 and 2.8 (Supardan and colleagues, 2019)."], "against_photoemission": "This very pair wasn't compared. In the check's HfO₂ on 4H-SiC, the insulator's conduction edge over the channel's valence edge is 0.23 eV above one group's measured value, and the barrier for holes is 0.57 eV above one group's measured value. This design may miss by another amount.", "percent_of_stacks_with_a_gap": 100.0, "channel_gap_ev": 3.137, "values": {"electron_barrier_ev": 0.975, "hole_barrier_ev": 2.126, "insulator_gap_ev": 6.238, "density_g_cm3": 8.707, "optical_permittivity": 4.037}, "standard_errors_of_sampling": {"electron_barrier_ev": 0.101, "hole_barrier_ev": 0.108, "insulator_gap_ev": 0.068, "density_g_cm3": 0.069, "optical_permittivity": 0.028}, "partly_crystallised_but_counted_with_the_rest": {"stacks": "0 of 10", "cells_of_the_glass": "0 of 6"}, "definitions": "The barrier for holes is the channel's valence edge less the insulator's, and that for electrons is the insulator's conduction edge less the channel's. By our own rule, the glass's valence edge passes over one filled level for every 20 anions, which in oxides usually puts it 0.2 to 0.7 eV under the highest, and with nitrogen can put it further. Its conduction edge passes over up to as many empty levels that are spread over fewer than ten atoms.", "run_times": ["r²SCAN and HSE06 on the channel's crystal in our DFT code (8 atoms): 8 s on 16 vCPUs (Intel Xeon).", "melt, quench and vibrations of the glass with PET-MAD, 6 runs (106 atoms): 2,158 to 2,263 s each on 4 vCPUs (AMD EPYC).", "r²SCAN relaxation of the glass in our DFT code, 6 runs (106 atoms): 263 to 581 s each on 16 vCPUs (Intel Xeon).", "levels of the glass in our DFT code, once with HSE06 and twice with dielectric-dependent PBE0, 6 runs (106 atoms): 691 to 991 s each on 16 vCPUs (Intel Xeon).", "melt and quench of the insulator on the channel with PET-MAD, 10 runs (286 atoms): 1,383 to 1,623 s each on 16 vCPUs (AMD EPYC).", "r²SCAN relaxation of the stack in our DFT code, 10 runs (382 atoms): 334 to 851 s each on 16 vCPUs (Intel Xeon)."]}